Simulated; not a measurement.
{"formula": "Hf2Co2Ir", "space_group": "P4/mbm", "property": "magnetic ground state among collinear orders", "method": {"name": "r²SCAN", "program": "dft", "known_error": "On metals of V to Ni other than oxides and halides in our tests, it told rightly whether a magnet has a net moment or is an antiferromagnet in 82 of 96, made strong magnets' net moments 14% too large on average, and gave moments to 13 of 22 that have no magnetic order. Its competing phases and elements may have used any of our builds. Put on one zero, their energies agreed within 0.13 meV per atom in nine of ten, but about one magnetic run in fifty ended in another state."}, "notes": ["The moments are spins alone, and a site's is that within a sphere whose radius is about 0.4 of its atom's shortest bond.", "The values with spin–orbit coupling rest on a further run, with no atom moved and the spins started along c. All the others leave it out.", "r²SCAN puts the magnetic metals Cr, Fe and Co too low in energy beside many of their compounds, so one that has been made can seem unstable, most of all where that element is among its competing phases.", "Plain r²SCAN's moments in the antiferromagnetic metals that we tested were about right where the measured ones are large, but 1 to 2 μB too high where those are about 2 μB or less. Plain r²SCAN also gives moments, small or large, to many metals that have no magnetic order."], "caution": "Some of these results are doubtful; see the notes after them.", "structure": {"cell": {"a": 6.84, "c": 3.232}, "sites": [["Hf", "4g", 0.1862, 0.6862, 0], ["Co", "4h", 0.3839, 0.8839, 0.5], ["Ir", "2b", 0, 0, 0.5]], "relaxed_in": "r²SCAN", "starting_structure": "a calculated one from the Alexandria database"}, "values": {"magnetic_order": "antiferromagnetic", "kind_of_order_is_decided_in_this_method": false, "net_moment_μB_per_formula_unit": 0.0, "site_moments_μB": {"Co": [0.93, -0.93]}, "with_spin_orbit": {"sizes_of_spin_moments_μB": {"Co": 0.92}}, "without_it_on_the_same_k_points": {"sizes_of_spin_moments_μB": {"Co": 0.91}}, "list_of_orders": [{"order": "the ground state's order (spins opposed in none of the Co–Co pairs at 2.24 Å, none at 3.24 Å and all at 3.87 Å)", "energy_meV_per_magnetic_atom": -2.2}, {"order": "parallel spins", "energy_meV_per_magnetic_atom": 0}, {"order": "spins opposed in none of the Co–Co pairs at 2.24 Å, none at 3.24 Å and half at 3.87 Å", "energy_meV_per_magnetic_atom": 11.0}, {"order": "spins opposed in none of the Co–Co pairs at 2.24 Å, all at 3.24 Å and all at 3.87 Å", "energy_meV_per_magnetic_atom": 20}, {"order": "spins opposed in all of the Co–Co pairs at 2.24 Å, none at 3.24 Å and half at 3.87 Å (0.6 μB on Co)", "energy_meV_per_magnetic_atom": 68}]}, "ground_state": {"method": "r²SCAN", "program": "dft", "energy_above_hull_meV_per_atom": 173}, "notes_on_the_results": {"notes": ["By their coarse meshes of k-points, the list's energies can be several meV off.", "The magnetic order is undecided, since the lowest states are too close to rank with confidence. One of them has a net moment of 1.3 μB per formula unit, and the values are for another. Spins are parallel out to 3.23 Å, and opposed in all of the Co–Co pairs at 3.88 Å and in none at 3.94 Å. The spins form (100) layers 1.6 to 1.8 Å apart, two up and two down.", "This is the lowest state found from 13 collinear starts. The list's distances and energies, per Co, are from rougher runs with fewer k-points, on the structure relaxed from parallel spins. With the two compared states relaxed and with the full k-points, this state lies 2.0 meV per Co below parallel spins. The list leaves out further states, from +23 up."]}}